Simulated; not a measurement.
{"formula": "CsCrSe3", "space_group": "P-1", "property": "effective masses", "method": {"name": "r²SCAN+rVV10 without spin–orbit coupling or phonons, as the bare bands' conductivity masses, averaged over each edge's carriers at 300 K", "program": "The DFT code and BoltzTraP2 26.3.1"}, "notes": ["A carrier's mass is the harmonic mean over directions.", "The distance to the next band is the least at one k-point, among the states within 0.1 eV of the edge.", "The moments are held in their order, which a real crystal may have lost at 300 K. Another order, even of nearly the same energy, can halve or double a heavy mass.", "Values are capped at 50 mₑ. A heavier mass is only rough, and the interpolation's noise can make it far too light.", "The remaining notes are on the crystal's structure and ground state.", "Without a U, the gap in r²SCAN+rVV10 of a compound with moments on an open d shell can be several times too narrow.", "r²SCAN+rVV10 can choose the wrong magnetic order, or give one to a crystal that really has none."], "caution": "Some of these results are doubtful; see the notes after them.", "values": {"electron_mass_mₑ": 3.8, "electron_masses_by_direction_mₑ": {"at 6° from a": 1.6, "at 16° from the normal to the ab plane": 6.7, "normal to the ac plane": "over 50"}, "electron_density_of_states_mass_mₑ": 3.6, "effective_density_of_conduction_states_at_300_K_per_cm3": 1.7e+20, "distance_to_the_next_conduction_band_of_its_spin_eV": 0.14, "hole_mass_mₑ": 3.5, "hole_masses_by_direction_mₑ": {"at 16° from a": 1.4, "at 4° from c": 8.6, "at 2° from the normal to the ac plane": 32}, "hole_density_of_states_mass_mₑ": 4.9, "effective_density_of_valence_states_at_300_K_per_cm3": 2.7e+20, "distance_to_the_next_valence_band_of_its_spin_eV": 0.14}, "structure": {"cell": {"a": 6.641, "b": 7.668, "c": 7.06, "alpha": 93.5, "beta": 109.57, "gamma": 113.93}, "sites": [["Cs", "2i", 0.2293, 0.3807, 0.1747], ["Cr", "2i", 0.2255, 0.9273, 0.5138], ["Se", "2i", 0.1924, 0.6302, 0.6143], ["Se", "2i", 0.2064, 0.1859, 0.692], ["Se", "2i", 0.3472, 0.9576, 0.2381]], "relaxed_in": "r²SCAN+rVV10", "starting_structure": "a calculated one from the Open Quantum Materials Database"}, "ground_state": {"method": "r²SCAN+rVV10", "program": "dft", "energy_above_hull_meV_per_atom": 92, "magnetic_order": "antiferromagnetic"}, "notes_on_the_results": {"notes": ["Electrons: 1.61 mₑ at 6° from a, 6.68 at 16° from the normal to the ab plane and 76 normal to the ac plane, with a harmonic mean of 3.83. Their density-of-states mass, with all bands and valleys, is 3.57 mₑ. At the edge's own wavevector, the next band of its spin lies 0.19 eV higher. Among the states within 0.1 eV of the edge, that vertical distance falls to about 0.14 eV.", "The gap of these bands, 0.39 eV, is well under HSE06's, 0.80, but HSE06 can overstate the gaps of such compounds, so either may be the nearer.", "The real crystal may be a metal, without these band edges.", "The magnetic cell is twice as large as the crystal's primitive cell. That folds the bands, so the next band can be the same one, brought from another wavevector."], "on_the_method": {"known_error": "We have no test on magnets or on bands as narrow as its electrons' and holes', whose masses depend strongly on the functional, and whose real carriers often hop as small polarons."}}, "run_times": {"this_property": ["r²SCAN+rVV10 single point with band energies, 6 runs (20 atoms, 168 k-points, spin-polarised): from 55 s (bands at 1 k-point) to 4.5 min (bands at 299 k-points) on 16 vCPUs (Intel Xeon), summing to 19 min.", "BoltzTraP2, band interpolation and Boltzmann transport (20 atoms, 14 bands, 414 irreducible k-points): 7 s on 4 vCPUs (AMD EPYC).", "Together these used 5.0 vCPU-hours."]}}